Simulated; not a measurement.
{"formula": "LaYO3", "space_group": "Pnma", "property": "phonon spectrum", "method": {"name": "harmonic phonons by finite displacements in r²SCAN", "program": "Our DFT code for the forces and phonopy 4.13 for the interpolation, with our own scripts for the force constants and sums", "known_error": "In our tests of r²SCAN, 11 of 136 crystals with a measured structure had an imaginary mode, and in 7 crystals whose lowest mode was at 20i to 73i cm⁻¹, VASP's lay within 9 cm⁻¹ of it."}, "notes": ["The force constants are from frozen waves at 8 distinct wavevectors, on a superlattice that is at least 11 Å across.", "The LO–TO splitting is from Born charges and ε∞ found by perturbation theory in our DFT code with r²SCAN.", "The optical frequencies at Γ are without the shift of the longitudinal modes.", "The zone's boundary is listed only where a wave doubles the cell.", "The dispersion's lines are in the reciprocal axes of the conventional cell, and run from Γ up to the wave that doubles the primitive cell. A point with * is interpolated, which is least sure for the lowest branches, and can make a real mode imaginary. At ζ = 0 the longitudinal modes have their shift for that direction.", "A negative frequency is an imaginary one.", "Wavevectors q are in the reciprocal axes of the conventional cell.", "The remaining notes are on the crystal's structure and ground state.", "The gap in r²SCAN is typically 20 to 30% too narrow, by our tests."], "caution": "Some of these results are doubtful; see the notes after them.", "structure": {"cell": {"a": 6.089, "b": 8.526, "c": 5.884}, "sites": [["La", "4c", 0.049, 0.25, 0.4843], ["Y", "4a", 0, 0, 0], ["O", "4c", 0.4405, 0.25, 0.6296], ["O", "8d", 0.1937, 0.569, 0.692]], "relaxed_in": "r²SCAN", "starting_structure": "a calculated one from the Materials Project"}, "values": {"has_imaginary_modes": true, "most_imaginary_frequency_cm-1": -15, "most_imaginary_at": "q = (1/2, 0, 1/2)", "highest_frequency_cm-1": 612, "optical_frequencies_at_gamma_cm-1": [64, 76, 77, 87, 90, 98, 99, 111, 111, 117, 132, 140, 146, 148, 149, 166, 177, 177, 201, 204, 206, 222, 222, 235, 243, 244, 247, 251, 254, 254, 277, 302, 304, 307, 308, 329, 340, 342, 362, 376, 377, 383, 406, 408, 425, 434, 434, 438, 445, 467, 474, 484, 486, 492, 550, 607, 608], "highest_longitudinal_frequency_at_gamma_cm-1": 612, "frequencies_at_zone_boundary_cm-1": {"q = (1/2, 0, 1/2)": [-15, -15, 67, 67, 91, 91, 97, 97, 99, 99, 124, 124, 147, 147, 152, 152, 153, 153, 169, 169, 177, 177, 188, 188, 193, 193, 226, 226, 264, 264, 273, 273, 273, 273, 296, 296, 326, 326, 340, 340, 347, 347, 353, 353, 403, 403, 432, 432, 436, 436, 440, 440, 478, 478, 503, 503, 588, 588, 593, 593], "q = (0, 0, 1/2)": [46, 46, 66, 66, 78, 78, 81, 81, 103, 103, 107, 107, 137, 137, 143, 143, 158, 158, 169, 169, 191, 191, 200, 200, 215, 215, 226, 226, 246, 246, 247, 247, 275, 275, 318, 318, 321, 321, 328, 328, 345, 345, 355, 355, 402, 402, 433, 433, 446, 446, 447, 447, 487, 487, 505, 505, 589, 589, 597, 597], "q = (0, 1/2, 1/2)": [52, 52, 72, 72, 79, 79, 92, 92, 99, 99, 108, 108, 119, 119, 133, 133, 168, 168, 189, 189, 189, 189, 197, 197, 217, 217, 226, 226, 239, 239, 247, 247, 275, 275, 303, 303, 323, 323, 324, 324, 352, 352, 366, 366, 413, 413, 428, 428, 446, 446, 448, 448, 485, 485, 504, 504, 590, 590, 594, 594], "q = (1/2, 1/2, 0)": [56, 56, 56, 56, 81, 81, 81, 81, 105, 105, 105, 105, 147, 147, 147, 147, 177, 177, 177, 177, 192, 192, 192, 192, 223, 223, 223, 223, 250, 250, 250, 250, 283, 283, 283, 283, 344, 344, 344, 344, 352, 352, 352, 352, 420, 420, 420, 420, 455, 455, 455, 455, 476, 476, 476, 476, 594, 594, 594, 594], "q = (1/2, 0, 0)": [57, 57, 68, 68, 83, 83, 85, 85, 102, 102, 108, 108, 122, 122, 155, 155, 170, 170, 174, 174, 187, 187, 204, 204, 210, 210, 236, 236, 250, 250, 253, 253, 284, 284, 304, 304, 316, 316, 340, 340, 342, 342, 365, 365, 407, 407, 434, 434, 452, 452, 453, 453, 473, 473, 485, 485, 584, 584, 606, 606], "q = (0, 1/2, 0)": [59, 59, 62, 62, 64, 64, 93, 93, 102, 102, 108, 108, 126, 126, 140, 140, 169, 169, 179, 179, 181, 181, 198, 198, 225, 225, 241, 241, 243, 243, 254, 254, 267, 267, 300, 300, 323, 323, 334, 334, 369, 369, 372, 372, 414, 414, 429, 429, 447, 447, 457, 457, 472, 472, 484, 484, 556, 556, 608, 608], "q = (1/2, 1/2, 1/2)": [74, 74, 74, 74, 84, 84, 84, 84, 110, 110, 110, 110, 145, 145, 145, 145, 157, 157, 157, 157, 181, 181, 181, 181, 222, 222, 222, 222, 267, 267, 267, 267, 278, 278, 278, 278, 341, 341, 341, 341, 348, 348, 348, 348, 423, 423, 423, 423, 435, 435, 435, 435, 487, 487, 487, 487, 592, 592, 592, 592]}, "dispersion_cm-1": {"(ζ, 0, 0)": {"ζ = 0": [0, 0, 0, 64, 77, 83, 87, 90, 98, 99, 111, 111, 117, 132, 141, 146, 148, 166, 172, 177, 178, 201, 204, 206, 222, 227, 235, 244, 247, 251, 254, 254, 275, 302, 305, 307, 308, 317, 329, 340, 362, 376, 377, 380, 383, 406, 408, 425, 434, 438, 445, 467, 474, 477, 484, 492, 550, 607, 608, 612], "ζ = 1/4*": [41, 46, 70, 78, 80, 82, 87, 89, 89, 93, 109, 112, 115, 127, 133, 151, 154, 162, 176, 184, 186, 201, 206, 208, 213, 216, 234, 237, 245, 251, 258, 260, 278, 291, 305, 307, 309, 314, 337, 338, 344, 361, 367, 379, 397, 409, 428, 434, 435, 444, 446, 463, 467, 477, 481, 495, 560, 602, 607, 609], "ζ = 1/2": [57, 57, 68, 68, 83, 83, 85, 85, 102, 102, 108, 108, 122, 122, 155, 155, 170, 170, 174, 174, 187, 187, 204, 204, 210, 210, 236, 236, 250, 250, 253, 253, 284, 284, 304, 304, 316, 316, 340, 340, 342, 342, 365, 365, 407, 407, 434, 434, 452, 452, 453, 453, 473, 473, 485, 485, 584, 584, 606, 606]}, "(0, ζ, 0)": {"ζ = 0": [0, 0, 0, 76, 77, 87, 90, 98, 99, 111, 111, 116, 117, 132, 146, 148, 149, 149, 166, 177, 177, 204, 206, 222, 222, 222, 235, 243, 244, 247, 252, 254, 254, 277, 302, 307, 308, 329, 340, 343, 362, 376, 377, 383, 394, 406, 424, 434, 434, 438, 445, 467, 474, 484, 486, 492, 550, 559, 607, 608], "ζ = 1/4*": [32, 34, 50, 62, 79, 85, 87, 94, 99, 104, 109, 111, 128, 129, 137, 150, 157, 160, 165, 176, 184, 198, 198, 214, 223, 224, 237, 241, 245, 248, 249, 256, 257, 274, 302, 303, 311, 329, 331, 350, 356, 373, 375, 380, 394, 425, 429, 431, 432, 442, 446, 467, 473, 479, 483, 489, 552, 558, 607, 608], "ζ = 1/2": [59, 59, 62, 62, 64, 64, 93, 93, 102, 102, 108, 108, 126, 126, 140, 140, 169, 169, 179, 179, 181, 181, 198, 198, 225, 225, 241, 241, 243, 243, 254, 254, 267, 267, 300, 300, 323, 323, 334, 334, 369, 369, 372, 372, 414, 414, 429, 429, 447, 447, 457, 457, 472, 472, 484, 484, 556, 556, 608, 608]}, "(0, 0, ζ)": {"ζ = 0": [0, 0, 0, 64, 76, 77, 87, 94, 98, 99, 111, 111, 117, 141, 146, 148, 149, 166, 170, 177, 177, 201, 206, 206, 222, 235, 240, 243, 244, 247, 251, 254, 266, 277, 302, 305, 308, 312, 340, 343, 362, 376, 377, 383, 406, 408, 425, 426, 434, 434, 445, 467, 471, 474, 486, 492, 550, 602, 607, 608], "ζ = 1/4*": [42, 44, 58, 67, 79, 84, 89, 91, 91, 94, 98, 109, 121, 135, 138, 151, 151, 158, 166, 179, 182, 194, 213, 214, 223, 223, 229, 232, 237, 246, 253, 259, 260, 287, 306, 308, 312, 316, 333, 339, 350, 362, 368, 368, 391, 406, 430, 434, 438, 438, 456, 461, 473, 485, 487, 503, 564, 600, 603, 604], "ζ = 1/2": [46, 46, 66, 66, 78, 78, 81, 81, 103, 103, 107, 107, 137, 137, 143, 143, 158, 158, 169, 169, 191, 191, 200, 200, 215, 215, 226, 226, 246, 246, 247, 247, 275, 275, 318, 318, 321, 321, 328, 328, 345, 345, 355, 355, 402, 402, 433, 433, 446, 446, 447, 447, 487, 487, 505, 505, 589, 589, 597, 597]}}, "density_of_states": {"bin_width_cm-1": 40, "percent_of_modes": [1, 8, 12, 8, 10, 9, 9, 5, 10, 3, 8, 7, 5, 0, 5, 2], "percent_imaginary": "<0.1"}, "mean_frequency_cm-1": null, "zero_point_energy_meV_per_atom": null, "vibrational_entropy_J_per_K_mol_atoms": null, "isochoric_heat_capacity_J_per_K_mol_atoms": null}, "ground_state": {"method": "r²SCAN", "program": "our DFT code", "energy_above_hull_meV_per_atom": 16, "magnetic_order": "none"}, "notes_on_the_results": {"notes": ["There are imaginary modes at 1 of the 8 wavevectors that were calculated. The lowest calculated mode is 15i cm⁻¹ at q = (1/2, 0, 1/2). It has 60% of its kinetic energy on La, 28% on O and 11% on Y, and moves the atoms mostly along b. O moves furthest. So the crystal would probably distort at 0 K, unless zero-point motion prevents it. Heat can make such a structure stable, which harmonic phonons can't show.", "The sums over the modes don't count as values, since they need every mode to be real. With every imaginary mode taken as a real one of the same size, the sums over the zone give a mean frequency of 276 cm⁻¹, a zero-point energy of 51.3 meV per atom, and at 298 K an entropy of 24.8 and a heat capacity of 21.0 J/(K·mol of atoms). The lowest gap in the spectrum runs from 507 to 550 cm⁻¹."]}, "run_times": {"this_property": ["Our DFT code, r²SCAN single point, 21 runs (20 atoms, 32 k-points): 14 to 24 s each on 4 vCPUs (AMD EPYC), summing to 7.4 min.", "Our DFT code, r²SCAN single point, 60 runs (40 atoms, 16 k-points): 11 to 20 s each on 16 vCPUs, summing to 15 min.", "Our DFT code, r²SCAN DFPT permittivity and Born charges with their ground state (20 atoms, 36 k-points, further k-points of its own for the field's response): 12 s on 16 vCPUs (AMD EPYC).", "phonopy, phonon spectrum and thermal properties from given force constants (20 atoms): 4 s on 4 vCPUs (AMD EPYC).", "phonopy, phonon density of states from given force constants (20 atoms): 2 s on 4 vCPUs (AMD EPYC).", "phonopy, phonon dispersion from given force constants (20 atoms): 2 s on 4 vCPUs (AMD EPYC).", "Together these used 4.6 vCPU-hours."]}}